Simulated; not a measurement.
{"stack": "amorphous HfO₂ between TiN(001) electrodes", "model": "The clean cell has 289 atoms and an area of 116 Å², with sides of 10.8 and 10.8 Å. It repeats the electrode and the oxide with no vacuum, so it's a shorted capacitor with two interfaces, whose outer planes of metal are 18.8 Å apart. The electrode is 5 atomic planes of rock-salt TiN(001). It has r²SCAN's lattice. The oxide has its exact formula, with no further oxygen for the electrode. So thin a glass lies partly in layers along the electrodes. The learned potential PET-MAD melted the oxide and cooled it over 19 ps to its bulk's density, with springs that kept the electrode whole and the layers from mixing. r²SCAN took the lowest of 3 such stacks, tried 14 local disturbances on it (none of the last round lowered it by over 0.06 eV), and relaxed its atoms and period. It is one model, and a real interface has many structures. A barrier comes from a straight line through the oxide's inner potentials, extended towards the metal, though in a glass they can bend. ", "method": "Plane-wave PAW DFT, with waves that fade out about a cutoff of 510 eV and end at 561, a shifted 2×2×1 k-mesh and 0.2 eV of Gaussian smearing, extrapolated to none. The meta-GGA r²SCAN relaxed all the atoms. The screened hybrid HSE06, the meta-GGA LAK and the GGA PBEsol are single points on its structures. Each functional's last run had a search for lower electronic states, and a free spin unless a note says otherwise. A hybrid gives the oxide the widest gap of these, and is the least suited to the metal. The edges of amorphous HfO₂ are the mean highest filled and lowest empty levels of 6 bulk cells of about 110 atoms. They lie in its bands' tails, lack spin–orbit coupling, and in HSE06 scatter by 0.10 and 0.05 eV. Learned potentials quenched those cells, which were picked from more for a low energy and a wide gap, and DFT relaxed them. The edges are lined up by the potential at the oxide's inner atoms, and followed along its slope to 2 Å from the metal's outer plane.", "known_errors": "Against 10 measured barriers for electrons, in stacks with stoichiometric interfaces, HSE06 was 1.34 eV off on average (42% of their size), mostly too low. That failed our check, as it did no better between like cases than predicting no change. Against 8 measured barriers for electrons, in stacks with oxidised interfaces, HSE06 was 0.80 eV off on average (25% of their size), mostly too low. That failed our check, as it did no better between like cases than predicting no change. A defect's shift of the barrier had the measured sign in 9 of 9 cases in HSE06, as a median over sites, though 7 of those medians were under 0.1 eV. No formation energy or size of a shift was checked.", "barriers_from_the_fermi_level_eV": {"interface 1": {"electrons": {"HSE06": 1.32, "LAK": 1.04, "r²SCAN": 1.04, "PBEsol": 0.93}, "holes": {"HSE06": 4.24, "LAK": 3.55, "r²SCAN": 3.4, "PBEsol": 2.97}}, "interface 2": {"electrons": {"HSE06": 1.01, "LAK": 0.72, "r²SCAN": 0.75, "PBEsol": 0.66}, "holes": {"HSE06": 4.55, "LAK": 3.86, "r²SCAN": 3.7, "PBEsol": 3.23}}}, "rise_of_an_electron's_energy_towards_interface_2_eV_per_nm": {"HSE06": {"amorphous HfO₂": -0.21}, "LAK": {"amorphous HfO₂": -0.21}, "r²SCAN": {"amorphous HfO₂": -0.2}, "PBEsol": {"amorphous HfO₂": -0.18}}, "bader_electrons_gained_by_the_electrode_per_nm2_of_interface": {"HSE06": -0.64, "LAK": -0.59, "r²SCAN": -0.62, "PBEsol": -0.62}, "states_at_the_fermi_level_per_eV_and_oxide_atom_by_distance_from_interface_1": {"HSE06": {"2 Å": 0.028, "5 Å": 0.001, "7 Å": 0.0, "9 Å": 0.0, "12 Å": 0.0, "14 Å": 0.002, "16 Å": 0.034}, "LAK": {"2 Å": 0.036, "5 Å": 0.002, "7 Å": 0.0, "9 Å": 0.0, "12 Å": 0.0, "14 Å": 0.004, "16 Å": 0.042}, "r²SCAN": {"2 Å": 0.037, "5 Å": 0.002, "7 Å": 0.0, "9 Å": 0.0, "12 Å": 0.0, "14 Å": 0.004, "16 Å": 0.045}, "PBEsol": {"2 Å": 0.044, "5 Å": 0.003, "7 Å": 0.0, "9 Å": 0.0, "12 Å": 0.0, "14 Å": 0.007, "16 Å": 0.051}}, "bonds_from_the_electrode_to_the_oxide_in_r²SCAN": {"interface 1": {"N–Hf": {"per_nm2": 6.9, "mean_angstrom": 2.42}, "Ti–O": {"per_nm2": 10.3, "mean_angstrom": 2.14}}, "interface 2": {"N–Hf": {"per_nm2": 5.2, "mean_angstrom": 2.23}, "Ti–O": {"per_nm2": 11.2, "mean_angstrom": 2.2}}}, "structure_in_r²SCAN": {"lattice_angstrom": [[10.79, 0.0, 0.0], [0.0, 10.79, 0.0], [-0.39, -0.119, 27.224]], "atoms_angstrom": ["N 9.43 8.64 -0.00", "N 10.29 4.45 -0.02", "N 7.78 6.14 0.05", "N 5.31 7.77 -0.03", "Ti 9.85 6.55 0.08", "Ti 7.32 8.13 0.06", "N 11.12 0.30 0.06", "N 8.63 1.98 0.07", "N 6.12 3.68 -0.16", "N 3.63 5.30 -0.05", "N 1.15 6.93 0.03", "Ti 10.70 2.30 0.09", "Ti 8.16 4.06 0.06", "Ti 5.70 5.71 0.03", "Ti 3.24 7.33 0.05", "N 6.96 -0.46 -0.04", "N 4.48 1.15 0.05", "N 2.00 2.76 -0.16", "Ti 9.07 -0.03 0.11", "Ti 6.54 1.67 0.07", "Ti 4.07 3.21 -0.02", "Ti 1.62 4.92 0.05", "N 2.82 -1.38 -0.09", "Ti 4.87 -0.92 0.07", "Ti 2.40 0.71 0.04", "Ti 0.75 -1.76 0.10", "N 9.86 6.54 2.14", "N 7.37 8.21 2.12", "Ti 9.45 8.61 2.08", "N 10.70 2.39 2.13", "N 8.20 4.05 2.13", "N 5.71 5.71 2.09", "N 3.23 7.36 2.11", "Ti 10.29 4.47 2.09", "Ti 7.78 6.13 2.14", "Ti 5.31 7.79 2.13", "N 9.04 -0.09 2.15", "N 6.55 1.57 2.14", "N 4.06 3.22 2.09", "N 1.58 4.87 2.11", "Ti 11.12 0.32 2.16", "Ti 8.62 1.98 2.15", "Ti 6.12 3.63 2.09", "Ti 3.63 5.30 2.09", "Ti 1.15 6.94 2.14", "N 4.88 -0.93 2.14", "N 2.40 0.73 2.13", "Ti 6.95 -0.49 2.07", "Ti 4.48 1.14 2.13", "Ti 2.00 2.79 2.10", "N 0.74 -1.76 2.15", "Ti 2.82 -1.35 2.06", "N 9.46 8.62 4.25", "N 10.29 4.46 4.22", "N 7.80 6.13 4.24", "N 5.31 7.79 4.22", "Ti 9.87 6.54 4.25", "Ti 7.39 8.22 4.24", "N 11.11 0.32 4.27", "N 8.62 1.97 4.25", "N 6.13 3.64 4.21", "N 3.64 5.29 4.22", "N 1.15 6.95 4.23", "Ti 10.70 2.39 4.22", "Ti 8.21 4.05 4.23", "Ti 5.70 5.71 4.22", "Ti 3.22 7.38 4.22", "N 6.96 -0.51 4.24", "N 4.47 1.15 4.25", "N 1.98 2.80 4.22", "Ti 9.04 -0.10 4.27", "Ti 6.55 1.55 4.25", "Ti 4.05 3.23 4.21", "Ti 1.58 4.88 4.21", "N 2.82 -1.34 4.24", "Ti 4.89 -0.93 4.24", "Ti 2.40 0.72 4.26", "Ti 0.74 -1.75 4.24", "N 9.88 6.53 6.36", "N 7.40 8.20 6.34", "Ti 9.47 8.61 6.39", "N 10.69 2.39 6.38", "N 8.21 4.04 6.33", "N 5.72 5.71 6.30", "N 3.23 7.37 6.31", "Ti 10.30 4.46 6.34", "Ti 7.80 6.11 6.34", "Ti 5.33 7.80 6.30", "N 9.04 -0.10 6.39", "N 6.55 1.55 6.35", "N 4.05 3.22 6.33", "N 1.57 4.88 6.37", "Ti 11.11 0.33 6.38", "Ti 8.62 1.98 6.35", "Ti 6.13 3.62 6.32", "Ti 3.65 5.27 6.38", "Ti 1.14 6.96 6.31", "N 4.89 -0.92 6.35", "N 2.39 0.75 6.37", "Ti 6.97 -0.52 6.39", "Ti 4.46 1.17 6.39", "Ti 1.96 2.80 6.35", "N 0.74 -1.75 6.35", "Ti 2.81 -1.32 6.42", "N 9.50 8.60 8.56", "N 10.29 4.46 8.44", "N 7.81 6.10 8.48", "N 5.32 7.79 8.41", "Ti 9.96 6.50 8.43", "Ti 7.39 8.22 8.40", "N 11.11 0.33 8.57", "N 8.59 1.96 8.52", "N 6.13 3.63 8.38", "N 3.64 5.33 8.53", "N 1.17 6.97 8.42", "Ti 10.67 2.45 8.53", "Ti 8.20 3.97 8.39", "Ti 5.72 5.74 8.36", "Ti 3.24 7.35 8.29", "N 6.96 -0.55 8.58", "N 4.45 1.18 8.55", "N 1.96 2.83 8.46", "Ti 9.03 -0.09 8.47", "Ti 6.56 1.54 8.40", "Ti 4.05 3.29 8.40", "Ti 1.53 4.88 8.50", "N 2.83 -1.37 8.54", "Ti 4.94 -0.99 8.40", "Ti 2.33 0.78 8.43", "Ti 0.72 -1.79 8.40", "O 5.02 5.19 17.81", "O -4.35 10.38 22.96", "O 7.64 8.13 10.48", "Hf 0.80 7.74 18.53", "O 4.49 9.87 18.49", "Hf 1.73 2.38 24.67", "O 4.79 7.76 17.12", "Hf 0.41 10.62 16.65", "O 11.99 4.56 25.15", "Hf 0.83 8.46 14.13", "O 5.47 7.17 14.68", "O 4.17 6.17 22.66", "O 10.35 3.82 20.55", "O 4.07 3.34 10.59", "O 6.38 6.63 20.09", "O 9.06 -0.17 21.79", "Hf 8.54 2.80 20.87", "O 1.88 4.00 13.06", "O 1.98 9.29 17.71", "O 8.19 4.04 10.45", "Hf 9.72 8.49 11.16", "O -0.71 4.80 23.12", "O -3.56 13.82 12.74", "O 11.33 12.00 23.05", "O 3.44 4.52 15.48", "Hf 5.75 5.37 21.68", "O 3.09 7.26 24.99", "O -0.78 4.32 12.97", "O 11.08 7.16 15.79", "O 1.87 6.60 13.53", "Hf 6.78 9.87 11.26", "Hf 7.19 7.77 13.81", "O 4.70 4.22 20.23", "Hf 9.44 0.99 23.59", "Hf 3.29 5.23 18.95", "O 11.13 8.93 25.22", "Hf 2.33 9.28 24.97", "Hf 0.68 2.88 19.12", "O -0.66 9.10 17.99", "O -1.79 -2.58 23.11", "Hf -4.58 6.20 16.39", "O -0.59 14.42 17.70", "O 11.37 4.62 15.44", "Hf 5.94 3.59 24.60", "Hf 5.39 8.09 19.05", "Hf 7.70 5.97 10.62", "O 6.66 7.24 22.64", "O 8.96 3.86 15.38", "O 7.63 4.54 20.23", "O 4.44 1.00 20.19", "O 11.55 9.22 10.52", "O 4.17 1.64 12.78", "O -0.73 6.41 18.27", "O 1.68 5.18 10.58", "Hf -1.27 -0.41 19.59", "O 2.44 0.58 10.63", "Hf 9.03 13.07 16.65", "O 3.06 9.64 20.76", "Hf 6.10 0.72 14.77", "Hf 6.40 3.85 18.69", "O 0.71 -0.75 20.10", "Hf 8.02 9.62 16.94", "O 5.74 5.75 10.42", "O 7.36 2.41 17.67", "Hf 2.04 5.98 15.61", "O 10.50 7.40 12.77", "O 2.37 14.38 17.99", "Hf 5.17 7.56 24.30", "Hf 3.76 9.41 16.45", "O 9.59 1.56 12.81", "O 2.45 12.98 14.84", "O 6.94 8.28 25.12", "O 1.15 7.09 20.40", "Hf 4.72 10.44 21.81", "Hf 0.39 2.85 13.96", "Hf -0.94 4.32 25.11", "O 10.70 1.54 15.49", "O 4.43 10.28 14.72", "Hf 8.32 6.51 19.41", "O 12.50 9.11 22.92", "O 8.57 -0.27 24.96", "O 5.71 8.46 12.53", "Hf 11.24 5.36 21.51", "O 1.75 -0.64 15.17", "O 7.37 9.40 15.01", "O 10.39 2.29 10.51", "O 5.96 9.34 20.61", "O 2.07 4.36 20.41", "Hf 8.96 10.65 13.80", "O 1.28 1.37 12.80", "Hf 7.78 4.47 13.87", "Hf 3.98 7.49 13.27", "O 6.25 15.49 15.09", "Hf 3.79 3.60 13.70", "Hf 9.21 8.47 25.12", "O -0.86 9.57 15.31", "O 8.42 2.37 22.78", "O 6.83 2.12 20.08", "Hf 4.44 1.42 10.71", "O 7.26 7.87 17.84", "Hf 5.95 11.61 18.67", "O -3.11 5.26 17.70", "Hf 1.51 10.77 21.84", "Hf 0.31 0.58 11.21", "O 9.00 -0.15 10.70", "O 4.27 -2.12 22.78", "O 7.65 -4.67 12.68", "O -1.42 -4.54 21.20", "O 4.55 -1.25 25.13", "O 5.01 2.35 15.14", "O 4.94 13.30 18.04", "O 2.10 6.37 17.68", "Hf 2.84 9.26 10.66", "O 10.68 9.92 12.80", "Hf 2.79 7.64 21.77", "O 3.43 7.38 11.13", "O 1.72 6.24 22.83", "O 4.98 3.50 22.70", "Hf 8.55 6.20 23.07", "O 3.29 11.45 17.08", "Hf -1.04 5.51 16.41", "Hf 3.54 2.61 16.61", "O -2.62 6.54 15.36", "O 8.34 9.00 12.64", "O 6.97 11.04 12.95", "Hf 2.96 5.23 24.31", "O 9.84 6.48 10.59", "Hf 0.55 5.58 12.17", "O 3.61 3.31 25.09", "Hf 2.68 0.10 19.06", "O 10.35 2.30 25.06", "O 2.63 9.27 12.83", "O 7.57 10.41 18.85", "O 3.80 7.05 19.93", "Hf 3.44 2.85 21.49", "Hf 3.77 5.34 10.72", "O 2.22 3.55 22.95", "O 2.94 7.89 15.17", "O 7.86 3.89 25.24", "O 4.22 5.41 12.81", "O -2.14 8.48 20.19", "O 1.96 1.63 20.42", "O 2.13 0.50 25.16", "Hf 6.40 -0.34 25.07", "Hf 13.58 11.22 13.74", "O 8.04 11.96 15.17", "Hf -3.13 9.06 21.84", "O 4.80 -0.74 10.64", "O 9.33 0.41 17.41", "O 1.02 1.09 18.12", "Hf 8.32 2.21 11.24", "O -4.59 10.75 16.73", "O 9.26 6.39 25.06", "O 9.74 1.60 19.79", "O 5.13 5.55 24.99", "O 6.12 1.61 25.07", "O 3.29 11.75 22.56", "O 7.09 4.78 23.01", "O 6.53 1.29 10.58"]}, "run_times": ["relaxation with r²SCAN (289 atoms): 139 s on 16 vCPUs (AMD EPYC).", "single point with r²SCAN (289 atoms): 740 s on 32 vCPUs (AMD EPYC).", "single point with HSE06 (289 atoms): 304 s on one H200.", "single point with LAK (289 atoms): 721 s on 32 vCPUs (AMD EPYC).", "single point with PBEsol (289 atoms): 436 s on 32 vCPUs (AMD EPYC)."]}